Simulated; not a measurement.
{"material": "ScPd₃ on GaN(0001)", "family": "contacts to nitride semiconductors", "design": {"semiconductor": "GaN", "face": "(0001)", "contact": "ScPd3"}, "name": "ScPd₃ on GaN(0001)", "semiconductor": "GaN", "semiconductor_face": "(0001)", "contact": "ScPd3", "contact_structure": "relaxed from COD 1523568", "contact_space_group": "Pm-3m", "spin": "none, so any magnetic order is left out", "terminating_element": null, "segregated_element": null, "method": "Periodic cells of alternating semiconductor and contact, each with two interfaces and its own orientation of the contact, which takes the strain. The learned potential PET-MAD chose each cell's endings and arrangement. Our DFT code then relaxed all but the semiconductor's middle in r²SCAN (PAW, 480 eV). A barrier joins r²SCAN's Fermi level to the bulk's HSE06 band edges through the electrostatic potential in that middle, with spin–orbit coupling in the valence edge. It is the named face's, and the interface energy is the mean of that face's and the opposite one's. The interface energy is against the bulk semiconductor and the strained contact, whose strain energy is the learned potential's, at the chemical potentials given, which are in the middle of any range that is left free, and against the pure element for any added atoms. That with no reservoir has each cell at the potentials that favour it least, of those that the two crystals allow. A relaxation has settled once its forces are under 0.12 eV/Å and the next step promises under 0.03 eV, or once they are under 0.35 eV/Å and two steps have gained under 0.03 eV.", "check_against_measurements": {"summary": "This method failed its comparison with measurements on such contacts. Against published electron barriers of 13 contacts on GaN and AlN, it was 1.16 eV off (root mean square), though studies of n-type and p-type layers differ by more than that among themselves. Within one study, the difference between two contacts was 1.00 eV off, which is worse than the 0.42 eV of predicting none. AlGaN₂, BN, most compounds and interface energies are unchecked. That comparison came before the search was made to favour stoichiometric faces, and a rerun of most of its cases was still worse than predicting none. The calculated gaps of GaN and AlN are 3.15 and 5.61 eV, against a measured 3.43 (Liu et al., MRS Proceedings) and 6.02 (Physical Review B 82, 075208, 2010). So these values are this method's, and aren't known to be a real contact's.", "properties": {}}, "notes": ["with one cell, the barrier is that of the arrangement found, and another search could give a different one", "on this polar face the barrier is rough, as the potential's slope in the semiconductor's middle is followed in a straight line to the face", "every interface is clean and at 0 K; the search lets the outer 3 to 4 Å of each crystal mix, which for a reactive metal can take up most or all of the contact, as that may be only 11 Å thick", "the search is short and can miss the lowest arrangement, and the barriers have no image lowering or band bending", "the k-mesh is shifted to leave out the zone's centre, so states at a band's very edge aren't sampled; a negative barrier means that the Fermi level lies in the band, and its size is rough", "VASP supplied the band edges' small steps from the k-mesh to the true extrema, and the spin–orbit shift", "in choosing the cells, any more or less N than a stoichiometric face has was priced at whichever end of the semiconductor's range of chemical potentials favours it least", "the search could add or remove outer atoms, so the element that meets the contact needn't be the one that usually ends this face"], "electron_barrier_eV": 1.76, "hole_barrier_eV": 1.4, "hse06_band_gap_eV": 3.15, "interface_energy_J_per_m2": 0.95, "interface_energy_with_no_reservoir_J_per_m2": 2.03, "values_are": "means over the cells", "cells_without_a_result": 0, "barrier_standard_error_eV": 0.27, "barrier_standard_error_is": "from the 0.27 eV by which such a contact's cells usually scatter", "chemical_potentials_against_the_elements_eV": {"Ga": -0.65, "N": -0.65, "Sc": -1.77, "Pd": -0.59}, "cells": [{"contact_face": "(111)", "contact_strains_percent": [-1.7, -1.7], "area_angstrom2": 26.4, "formula": "Ga27N27Pd18Sc8", "electron_barrier_eV": 1.76, "hole_barrier_eV": 1.4, "interface_energy_J_per_m2": 0.95, "rough_electron_barrier_at_the_opposite_face_eV": -0.3, "k_mesh": [6, 6, 1], "largest_force_eV_per_angstrom": 0.102, "relaxation_settled": true, "thickest_mixed_layer_angstrom": 0.0, "contact_atoms": 26, "contact_atoms_over_3.6_angstrom_from_the_semiconductors": 20, "structure_from_the_learned_potential": {"lattice_angstrom": [[0.0, 5.523, 0.0], [-4.783, -2.761, 0.0], [1.576, -0.925, 39.263]], "species": ["Sc", "Pd", "Pd", "Pd", "Sc", "Pd", "Pd", "Pd", "Sc", "Sc", "N", "N", "N", "Ga", "Ga", "Ga", "N", "N", "N", "Ga", "Ga", "Ga", "N", "N", "N", "Ga", "Ga", "Ga", "N", "N", "N", "Ga", "Ga", "Ga", "N", "N", "N", "Ga", "Ga", "Ga", "N", "N", "N", "Ga", "Ga", "Ga", "N", "N", "N", "Ga", "Ga", "Ga", "N", "N", "N", "Ga", "Ga", "Ga", "N", "N", "Ga", "Ga", "Ga", "N", "Sc", "Pd", "Pd", "Pd", "Pd", "Pd", "Pd", "Sc", "Sc", "Pd", "Pd", "Pd", "Sc", "Pd", "Pd", "Pd"], "cartesian_positions_angstrom": [[-3.178, -1.845, -16.889], [-0.779, -0.467, -16.799], [-0.79, 2.31, -16.8], [-3.188, 0.912, -16.799], [-4.774, 0.917, -14.531], [-0.014, 0.94, -14.448], [-2.353, -0.457, -14.448], [-2.396, 2.268, -14.449], [-3.183, -1.839, -12.286], [-1.588, 0.922, -12.273], [-3.114, -0.038, -10.81], [-1.655, 2.721, -10.809], [-4.779, -2.683, -10.808], [-1.527, 4.565, -10.024], [-3.245, 1.807, -10.024], [-4.774, -0.848, -10.024], [-1.578, 4.596, -8.119], [-3.197, 1.836, -8.119], [-4.779, -0.905, -8.119], [-1.596, 2.76, -7.439], [-3.179, -0.001, -7.438], [-4.779, -2.753, -7.438], [-3.185, -0.001, -5.522], [0.002, 0.003, -5.522], [-1.595, 2.761, -5.522], [0.002, 1.843, -4.85], [-1.591, -0.92, -4.85], [-3.187, 1.841, -4.85], [0.0, 1.841, -2.917], [-1.594, -0.92, -2.917], [-3.188, 1.841, -2.917], [-3.188, 0.0, -2.277], [0.0, 0.0, -2.277], [-1.594, 2.761, -2.277], [-3.188, 0.0, -0.32], [0.0, 0.0, -0.32], [-1.594, 2.761, -0.32], [0.0, 1.841, 0.32], [-1.594, -0.92, 0.32], [-3.188, 1.841, 0.32], [0.0, 1.841, 2.277], [-1.594, -0.92, 2.277], [-3.188, 1.841, 2.277], [-3.188, 0.0, 2.917], [0.0, 0.0, 2.917], [-1.594, 2.761, 2.917], [-3.19, -0.001, 4.877], [-0.001, -0.001, 4.868], [-1.596, 2.76, 4.881], [0.001, 1.834, 5.504], [-1.59, -0.916, 5.504], [-3.197, 1.842, 5.504], [-3.206, 1.843, 7.466], [-1.586, -0.911, 7.466], [-4.781, -0.936, 7.466], [-0.003, -0.0, 8.139], [-1.597, 2.76, 8.051], [-3.191, -0.001, 8.075], [-1.599, 2.759, 9.98], [-3.192, -0.002, 10.026], [-0.021, 1.901, 10.713], [-1.643, 4.554, 10.714], [-3.13, 1.824, 10.714], [-0.005, -0.002, 10.188], [-4.791, 2.759, 13.2], [-2.412, 1.363, 13.098], [-2.408, -1.367, 13.097], [-4.773, -0.003, 13.098], [-3.988, -1.388, 15.458], [-1.602, 0.004, 15.46], [-4.002, 1.373, 15.459], [-1.602, 2.755, 15.444], [-3.196, -0.006, 17.797], [-0.808, 4.136, 17.787], [-0.807, 1.378, 17.786], [-3.196, 2.757, 17.787], [-0.008, 5.515, 20.097], [-2.401, 1.373, 20.117], [-2.403, 4.137, 20.118], [-0.008, 2.757, 20.118]]}, "structure_relaxed_in_r2scan": {"lattice_angstrom": [[0.0, 5.523, 0.0], [-4.783, -2.761, 0.0], [1.584, -0.923, 39.294]], "species": ["Sc", "Pd", "Pd", "Pd", "Sc", "Pd", "Pd", "Pd", "Sc", "Sc", "N", "N", "N", "Ga", "Ga", "Ga", "N", "N", "N", "Ga", "Ga", "Ga", "N", "N", "N", "Ga", "Ga", "Ga", "N", "N", "N", "Ga", "Ga", "Ga", "N", "N", "N", "Ga", "Ga", "Ga", "N", "N", "N", "Ga", "Ga", "Ga", "N", "N", "N", "Ga", "Ga", "Ga", "N", "N", "N", "Ga", "Ga", "Ga", "N", "N", "Ga", "Ga", "Ga", "N", "Sc", "Pd", "Pd", "Pd", "Pd", "Pd", "Pd", "Sc", "Sc", "Pd", "Pd", "Pd", "Sc", "Pd", "Pd", "Pd"], "cartesian_positions_angstrom": [[-3.187, -1.847, -16.921], [-0.789, -0.462, -16.839], [-0.797, 2.306, -16.837], [-3.188, 0.911, -16.838], [-4.779, 0.921, -14.582], [-0.022, 0.934, -14.474], [-2.365, -0.45, -14.472], [-2.389, 2.273, -14.473], [-3.185, -1.838, -12.379], [-1.593, 0.92, -12.332], [-3.118, -0.036, -10.766], [-1.656, 2.721, -10.766], [-4.782, -2.685, -10.768], [-1.538, 4.567, -10.042], [-3.242, 1.814, -10.042], [-4.776, -0.858, -10.042], [-1.582, 4.596, -8.099], [-3.197, 1.835, -8.099], [-4.78, -0.908, -8.1], [-1.597, 2.758, -7.454], [-3.181, -0.003, -7.454], [-4.781, -2.756, -7.454], [-3.185, -0.001, -5.51], [0.001, 0.002, -5.51], [-1.595, 2.76, -5.51], [0.001, 1.842, -4.861], [-1.592, -0.921, -4.861], [-3.188, 1.84, -4.861], [0.0, 1.841, -2.917], [-1.594, -0.92, -2.917], [-3.188, 1.841, -2.917], [-3.188, 0.0, -2.277], [0.0, 0.0, -2.277], [-1.594, 2.761, -2.277], [-3.188, 0.0, -0.32], [0.0, 0.0, -0.32], [-1.594, 2.761, -0.32], [0.0, 1.841, 0.32], [-1.594, -0.92, 0.32], [-3.188, 1.841, 0.32], [0.0, 1.841, 2.277], [-1.594, -0.92, 2.277], [-3.188, 1.841, 2.277], [-3.188, 0.0, 2.917], [0.0, 0.0, 2.917], [-1.594, 2.761, 2.917], [-3.191, -0.0, 4.861], [-0.003, -0.0, 4.851], [-1.597, 2.761, 4.864], [-0.001, 1.833, 5.514], [-1.592, -0.916, 5.514], [-3.199, 1.843, 5.514], [-3.209, 1.845, 7.454], [-1.588, -0.91, 7.454], [-4.785, -0.937, 7.454], [-0.006, -0.0, 8.158], [-1.6, 2.761, 8.075], [-3.194, -0.001, 8.094], [-1.603, 2.761, 9.985], [-3.198, -0.001, 10.02], [-0.024, 1.899, 10.748], [-1.648, 4.56, 10.746], [-3.14, 1.823, 10.747], [-0.009, -0.001, 10.157], [-4.787, 2.756, 13.242], [-2.404, 1.368, 13.1], [-2.399, -1.372, 13.102], [-4.768, -0.006, 13.103], [-3.979, -1.39, 15.458], [-1.597, 0.008, 15.455], [-3.998, 1.374, 15.459], [-1.596, 2.758, 15.458], [-3.196, -0.007, 17.807], [-0.808, 4.136, 17.786], [-0.804, 1.374, 17.785], [-3.198, 2.752, 17.788], [-0.007, 5.518, 20.093], [-2.398, 1.373, 20.112], [-2.399, 4.137, 20.117], [-0.004, 2.758, 20.115]]}}], "notes_on_the_results": {"notes": ["the search could add or remove atoms at the chemical potentials given, as if from a reservoir, and the interface energy includes what that gained; had the two crystals been their only source, with pure elements left over, the same cells would give 2.03 J/m², or less if those elements reacted in turn"]}, "run_times": ["structure search with the learned potential PET-MAD, 2 runs (80 to 130 atoms): 401 to 876 s each on 16 vCPUs (AMD EPYC).", "r²SCAN relaxation in our DFT code (80 atoms): 195 s on 16 vCPUs (AMD EPYC).", "r²SCAN single point in our DFT code (80 atoms): 298 s on 16 vCPUs (Intel Xeon)."]}